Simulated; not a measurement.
{"material": "I4₁/amd Sn(100) on Fm-3m AcH₂(110)", "family": "joints between two conductors", "design": {"substrate": "AcH2", "film": "Sn", "fit": 1}, "method": "One abrupt interface between two stoichiometric slabs in vacuum, at 0 K, with the film strained to the substrate. Indices are on the axes of each space group's standard setting. Each crystal was relaxed beforehand in r²SCAN+rVV10 in VASP. The learned potential PET-MAD ranked its faces and endings, and with D3 chose the arrangement, and but for magnetic metals and some other magnets set the film's thinning and inner displacements and each slab's far face, which DFT holds as they are. r²SCAN+rVV10 in our DFT code (PAW, 480 eV, dipole correction) relaxed up to 6 Å on each side of the interface, and the same atoms of each slab alone, for up to three pairs of endings. The values are those of the pair with the highest work of separation less the cost of its two cuts, which is the potential's less what the bare slabs gain in DFT.", "check_against_measurements": {"summary": "The works were compared with published values for 30 pairs. The 6 pairs of solid elements, whose values rest on estimated surface energies, were 0.27 J/m² off (root mean square), but the 24 of a metal on a carbide, nitride or boride, mostly measured as liquid drops and then raised by 28% (the median by which the solid metals' calculated surface energies exceed their liquids' measured surface tensions), were 1.3 J/m² too high on average, and their differences hardly beat predicting none (1.15 against 1.26 J/m²). The work functions of 41 faces, nearly all of elements, were 0.31 eV off, and 0.11 eV too low on average. Works between other compounds, and the distance, are unchecked. About a fifth of the library was added after this comparison: most of its magnets, ordered alloys and semimetals, every crystal of over 24 atoms, and those with Pr, Nd or a noble gas.", "properties": {"work of separation": {"bar": "missed, with an error in a change of 1.18 J/m², against a bar of 0.45 and 1.44 for predicting no change", "least_change_taken_as_resolved": "1.45 J/m²"}, "contact potential": {"bar": "missed, with an error in a change of 0.41 eV, against a bar of 0.30 and 0.82 for predicting no change", "least_change_taken_as_resolved": "0.45 eV"}}}, "warnings": ["Nothing tests how far the two crystals would react in time, or whether this interface could be grown. Other faces, endings or oxygen contents can give very different values."], "caution": "Some of these results are doubtful; see the notes after them.", "substrate": {"formula": "AcH2", "space_group": "Fm-3m", "lattice_lengths_A": [5.901, 5.901, 5.901], "face": "(110)", "cells_in_the_ending": 1, "outer_planes_before_relaxing": "AcH₂, AcH₂ at 2.1 Å", "on_the_relaxed_bare_face": "each element's outermost atom lies at a depth of 0.0 Å for H and 0.1 Å for Ac", "bare_work_function_eV": 1.78}, "film": {"formula": "Sn", "space_group": "I4_1/amd", "lattice_lengths_A": [5.836, 5.836, 3.185], "face": "(100)", "cells_in_the_ending": 1, "outer_planes_before_relaxing": "Sn₂, Sn₂ at 2.9 Å", "note": "The lattice lengths are the unstrained crystal's, and the bare levels the strained film's.", "bare_work_function_eV": 4.06}, "fit": "4 cells of Sn(100) on 3 of AcH₂(110), with [010] along [001], in 73.9 Å² and 86 atoms; the film is strained by +1.1% and −1.8% in the plane and −0.1% along its normal", "values": {"work_of_separation_J_per_m2": 1.21, "shortest_distance_across_A": 3.2, "contact_potential_eV": 2.28}, "standard_errors": {}, "definitions": {"work_of_separation_J_per_m2": "The energy to part the interface into two relaxed slabs, with the film still strained.", "shortest_distance_across_A": "The shortest distance between an atom of the substrate and one of the film.", "contact_potential_eV": "The film's work function less the substrate's, on the bare faces that join."}, "search": ["the learned potential PET-MAD, with D3's dispersion, relaxed 32 placings, and has a work of separation of 1.31 J/m² for this one", "AcH₂ ends, before relaxing and in one cell of its face, in AcH₂, AcH₂ at 2.1 Å", "Sn ends, before relaxing and in one cell of its face, in Sn₂, Sn₂ at 2.9 Å"], "other_endings": [], "bonding": "shortest distance across 3.20 Å (Sn–H, the film's atom first); contacts within 1.17 times their covalent radii and 0.7 Å of both atoms' shortest: Sn–Ac 13.5 per nm² at 3.29–3.86 Å", "structure": {"cell_A": [[0.0, 5.901, 0.0], [-12.518, 0.0, 0.0], [0.0, 0.0, 35.84]], "symbols": "Ac H H Ac H H Ac H H Ac H H Ac H H Ac H H Ac H H Ac H H Ac H H Ac H H Ac H H Ac H H Ac H H Ac H H Ac H H Ac H H Ac H H Ac H H Sn Sn Sn Sn Sn Sn Sn Sn Sn Sn Sn Sn Sn Sn Sn Sn Sn Sn Sn Sn Sn Sn Sn Sn Sn Sn Sn Sn Sn Sn Sn Sn", "substrate_atoms": 54, "positions_from_the_learned_potential_A": [[-6.26, 2.96, 7.12], [-8.35, 4.31, 7.1], [-8.35, 1.61, 7.09], [-8.35, 0.01, 9.07], [-6.27, 1.49, 9.05], [-6.26, 4.42, 9.05], [-6.26, 2.95, 11.16], [-8.35, 4.42, 11.12], [-8.35, 1.49, 11.12], [-8.35, 0.0, 13.14], [-6.27, 1.46, 13.18], [-6.26, 4.45, 13.19], [-6.27, 2.95, 15.27], [-8.36, 4.42, 15.25], [-8.35, 1.47, 15.26], [-8.34, 5.89, 17.36], [-6.26, 1.36, 17.13], [-6.25, 4.55, 17.11], [-2.08, 2.96, 7.12], [-4.18, 4.31, 7.1], [-4.17, 1.61, 7.09], [-4.17, 0.01, 9.07], [-2.09, 1.49, 9.05], [-2.09, 4.42, 9.05], [-2.09, 2.95, 11.16], [-4.18, 4.42, 11.12], [-4.17, 1.49, 11.12], [-4.19, 5.9, 13.14], [-2.1, 1.45, 13.18], [-2.1, 4.45, 13.18], [-2.1, 2.95, 15.25], [-4.19, 4.42, 15.25], [-4.18, 1.48, 15.25], [-4.16, 0.0, 17.39], [-2.1, 1.35, 17.08], [-2.11, 4.56, 17.07], [-10.43, 2.96, 7.12], [-0.0, 4.31, 7.1], [-12.52, 1.61, 7.09], [-0.0, 0.01, 9.07], [-10.44, 1.49, 9.05], [-10.43, 4.42, 9.05], [-10.43, 2.95, 11.16], [-0.01, 4.42, 11.12], [-12.52, 1.49, 11.12], [-0.0, 5.9, 13.14], [-10.44, 1.47, 13.19], [-10.43, 4.44, 13.2], [-10.44, 2.95, 15.31], [-0.01, 4.42, 15.24], [-0.01, 1.47, 15.24], [-0.04, 5.89, 17.35], [-10.45, 1.33, 17.14], [-10.45, 4.57, 17.14], [-3.89, 3.11, 28.74], [-0.88, 0.16, 28.75], [-2.17, 0.16, 25.98], [-2.57, 3.11, 25.98], [-3.44, 3.1, 22.78], [-0.88, 0.14, 23.09], [-2.33, 0.16, 20.37], [-2.64, 3.1, 19.77], [-7.02, 3.11, 28.74], [-4.01, 0.16, 28.75], [-5.3, 0.16, 25.98], [-5.7, 3.11, 25.98], [-6.57, 3.11, 22.9], [-3.95, 0.14, 23.09], [-5.55, 0.15, 20.47], [-5.77, 3.09, 19.82], [-10.15, 3.11, 28.74], [-7.14, 0.16, 28.75], [-8.43, 0.16, 25.98], [-8.83, 3.11, 25.98], [-9.67, 3.1, 22.79], [-7.05, 0.16, 23.19], [-8.62, 0.14, 20.65], [-8.89, 3.06, 19.77], [-0.77, 3.11, 28.74], [-10.26, 0.16, 28.75], [-11.56, 0.16, 25.98], [-11.96, 3.11, 25.98], [-0.3, 3.09, 22.76], [-10.24, 0.15, 23.18], [-11.7, 0.13, 20.54], [-12.0, 3.05, 19.79]], "relaxed_positions_A": [[-6.26, 2.96, 7.12], [-8.35, 4.31, 7.1], [-8.35, 1.61, 7.09], [-8.35, 0.01, 9.07], [-6.27, 1.49, 9.05], [-6.26, 4.42, 9.05], [-6.26, 2.95, 11.16], [-8.35, 4.42, 11.12], [-8.35, 1.49, 11.12], [-8.35, 0.01, 13.16], [-6.27, 1.46, 13.24], [-6.27, 4.45, 13.24], [-6.26, 2.96, 15.32], [-8.34, 4.46, 15.32], [-8.34, 1.46, 15.32], [-8.33, 5.92, 17.45], [-6.24, 1.28, 17.06], [-6.24, 4.67, 17.04], [-2.08, 2.96, 7.12], [-4.18, 4.31, 7.1], [-4.17, 1.61, 7.09], [-4.17, 0.01, 9.07], [-2.09, 1.49, 9.05], [-2.09, 4.42, 9.05], [-2.09, 2.95, 11.16], [-4.18, 4.42, 11.12], [-4.17, 1.49, 11.12], [-4.18, 5.91, 13.15], [-2.08, 1.45, 13.22], [-2.08, 4.47, 13.22], [-2.1, 2.96, 15.29], [-4.18, 4.45, 15.31], [-4.18, 1.47, 15.31], [-4.14, 0.01, 17.43], [-2.1, 1.23, 16.91], [-2.09, 4.73, 16.87], [-10.43, 2.96, 7.12], [-0.0, 4.31, 7.1], [-12.52, 1.61, 7.09], [0.0, 0.01, 9.07], [-10.44, 1.49, 9.05], [-10.43, 4.42, 9.05], [-10.43, 2.95, 11.16], [-0.01, 4.42, 11.12], [-12.52, 1.49, 11.12], [0.01, 5.91, 13.14], [-10.43, 1.47, 13.25], [-10.43, 4.45, 13.25], [-10.42, 2.96, 15.36], [0.0, 4.43, 15.27], [0.01, 1.49, 15.26], [-0.03, 5.92, 17.35], [-10.43, 1.21, 16.99], [-10.43, 4.75, 16.93], [-3.96, 3.09, 28.84], [-0.94, 0.14, 28.84], [-2.24, 0.13, 26.08], [-2.63, 3.08, 26.08], [-3.71, 3.08, 22.54], [-0.85, 0.11, 23.09], [-2.19, 0.11, 20.32], [-2.62, 3.05, 19.54], [-7.09, 3.09, 28.84], [-4.07, 0.14, 28.84], [-5.37, 0.13, 26.08], [-5.76, 3.08, 26.08], [-6.79, 3.09, 23.17], [-3.95, 0.13, 23.22], [-5.38, 0.14, 20.58], [-5.72, 3.08, 20.07], [-10.22, 3.09, 28.84], [-7.2, 0.14, 28.84], [-8.5, 0.13, 26.08], [-8.89, 3.08, 26.08], [-9.82, 3.07, 22.7], [-7.05, 0.13, 23.33], [-8.53, 0.11, 20.74], [-8.83, 3.03, 19.68], [-0.83, 3.09, 28.84], [-10.33, 0.14, 28.84], [-11.63, 0.13, 26.08], [-12.02, 3.08, 26.08], [-0.47, 3.06, 22.38], [-10.24, 0.12, 23.28], [-11.59, 0.1, 20.5], [-11.93, 3.03, 19.48]], "largest_force_eV_per_A": 0.046}, "notes_on_the_results": {"warnings": ["In the joined cell, through much of the slab of Sn, some distances between neighbours have changed by about 0.3 Å beyond any strain, so it may no longer have the structure that is named."]}, "run_times": ["structure search with the learned potential PET-MAD and D3 (86 atoms): 127 s on 16 vCPUs (Intel Xeon).", "r²SCAN+rVV10 relaxation of a slab in our DFT code, 2 runs (54 to 86 atoms): 142 to 997 s each on 16 vCPUs (AMD EPYC, Intel Xeon).", "r²SCAN+rVV10 single point of a slab in our DFT code, 2 runs (54 to 86 atoms): 88 to 504 s each on 16 vCPUs (AMD EPYC).", "r²SCAN+rVV10 relaxation of a slab in our DFT code (32 atoms): 32 s on 16 vCPUs (Intel Xeon).", "r²SCAN+rVV10 single point of a slab in our DFT code (32 atoms): 59 s on 16 vCPUs (AMD EPYC)."]}